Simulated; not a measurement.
{"formula": "ZnGeSe2", "space_group": "P3m1", "property": "lattice thermal conductivity", "of": {"temperature_K": 300}, "method": {"name": "the phonons' Boltzmann equation with three-phonon, four-phonon and isotope scattering, and wave-like tunnelling between branches, on forces from r²SCAN+rVV10", "program": "The DFT code, phono3py 4.13 and FourPhonon 1.3, with our own scripts for the force constants", "known_error": "In our test of r²SCAN+rVV10 near 300 K on 14 crystals of layers or chains, and none of molecules, it was typically a factor of 1.4 from the measured value, and mostly too high."}, "notes": ["The crystal is taken as perfectly ordered, and any mixing of its elements on one kind of site, as in a solid solution, would usually lower the conductivity, and greatly if their masses differ widely.", "The conductivity is a mean over directions, for the perfect lattice as it is at 0 K, whether or not that survives to this temperature.", "The force constants were fitted to the forces in 150 randomly displaced supercells, with Born charges found by perturbation theory with r²SCAN.", "Across weak bonds the value is the least sure: in three layered crystals, other random supercells moved it by 11 to 24%, and the ratio of the best direction to the worst by up to 37%.", "The strongest bonds set the cubic forces' share, which says little of a loosely held atom.", "The carriers' medians are weighted by the heat that each mode carries, and that of the free path needn't be the product of the other two. These medians follow whichever modes still carry the heat, so more scattering can raise them.", "Branches are counted from the lowest at each wavevector.", "The phonons' mesh has 3,971 wavevectors, and a listed mode's share of the heat is that of all its equivalent wavevectors together. The modes nearest Γ also stand for the longer waves that the mesh misses, so their shares, and those of the lowest frequencies, depend on the mesh.", "Tunnelling between branches is in the conductivity, and is left out of the shares of the heat and of the medians.", "An element's sites are numbered in the order in which the structure lists them.", "Wavevectors q are in the reciprocal axes of the conventional cell.", "The remaining notes are on the crystal's structure and ground state.", "The gap in r²SCAN+rVV10 is typically 20 to 30% too narrow, by our tests."], "values": {"conductivity_W_per_m_K": 3.6, "conductivity_by_axis_W_per_m_K": {"a": 4.2, "b": 4.2, "c": 2.5}, "isotopically_pure_conductivity_W_per_m_K": 3.7, "conductivity_in_100_nm_grains_W_per_m_K": 2.4, "conductivity_by_axis_within_one_100_nm_grain_W_per_m_K": {"a": 2.9, "b": 2.9, "c": 1.5}, "frequency_below_which_heat_is_carried_in_100_nm_grains_cm-1": {"50%": 53, "90%": 95}, "percent_of_heat_by_the_lowest_three_branches_in_100_nm_grains": 72, "lattice_thermal_diffusivity_mm2_per_s": 2.1, "isochoric_heat_capacity_MJ_per_m3_K": 1.72, "heat_carriers": {"median_free_path_nm": 35, "median_speed_km_per_s": 1.9, "median_lifetime_ps": 16, "percent_of_heat_capacity_that_carries_half_the_heat": 1.2}, "frequency_below_which_heat_is_carried_cm-1": {"50%": 41, "90%": 86}, "percent_of_heat_by_frequency_cm-1": {"0 to 20": 17, "20 to 40": 32, "40 to 60": 22, "60 to 80": 16, "80 to 100": 8, "100 to 120": 1, "over 120": 5}, "percent_of_heat_by_branch": {"1": 30, "2": 27, "3": 23, "4": 7, "5": 8, "6": 1, "7 to 12": 4}, "modes_that_carry_the_most_heat": [{"branch": 3, "at": "q = (1/19, 0, 0)", "equivalent_wavevectors": 6, "frequency_cm-1": 22, "speed_km_per_s": 4.4, "lifetime_ps": 51, "percent_of_heat": 3.6}, {"branch": 2, "at": "q = (1/19, 0, 0)", "equivalent_wavevectors": 6, "frequency_cm-1": 12, "speed_km_per_s": 2.5, "lifetime_ps": 140, "percent_of_heat": 3.0}, {"branch": 1, "at": "q = (1/19, 0, 0)", "equivalent_wavevectors": 6, "frequency_cm-1": 11, "speed_km_per_s": 2.3, "lifetime_ps": 150, "percent_of_heat": 2.9}, {"branch": 3, "at": "q = (0, 1/19, 1/11)", "equivalent_wavevectors": 6, "frequency_cm-1": 26, "speed_km_per_s": 3.7, "lifetime_ps": 51, "percent_of_heat": 2.1}, {"branch": 3, "at": "q = (1/19, 0, 1/11)", "equivalent_wavevectors": 6, "frequency_cm-1": 29, "speed_km_per_s": 4.2, "lifetime_ps": 37, "percent_of_heat": 2.0}, {"branch": 2, "at": "q = (1/19, 0, 1/11)", "equivalent_wavevectors": 6, "frequency_cm-1": 15, "speed_km_per_s": 2.4, "lifetime_ps": 100, "percent_of_heat": 1.8}, {"branch": 1, "at": "q = (1/19, 0, 1/11)", "equivalent_wavevectors": 6, "frequency_cm-1": 13, "speed_km_per_s": 1.9, "lifetime_ps": 160, "percent_of_heat": 1.7}, {"branch": 1, "at": "q = (0, 1/19, 1/11)", "equivalent_wavevectors": 6, "frequency_cm-1": 16, "speed_km_per_s": 2.3, "lifetime_ps": 100, "percent_of_heat": 1.6}], "heat_capacity_weighted_anharmonic_linewidth_percent_of_frequency": 2.1, "cubic_forces_at_classical_thermal_displacements_percent_of_harmonic": 21, "four_phonon_percent_of_heat_carrying_phonons_scattering": 7, "tunnelling_percent_of_conductivity": 3}, "structure": {"cell": {"a": 3.956, "c": 6.824}, "sites": [["Zn", "1a", 0, 0, 0], ["Ge", "1b", "1/3", "2/3", 0.4452], ["Se", "1a", 0, 0, 0.6378], ["Se", "1c", "2/3", "1/3", 0.1261]], "relaxed_in": "r²SCAN+rVV10", "starting_structure": "a calculated one from the Alexandria database"}, "ground_state": {"method": "r²SCAN+rVV10", "program": "dft", "energy_above_hull_meV_per_atom": 82, "magnetic_order": "none"}, "notes_on_the_results": {"notes": ["The conductivity would be 8% higher without four-phonon scattering, and 3% lower in the relaxation-time approximation.", "Our own correction for the longest sound waves, which phono3py's mesh samples poorly, gives 10% of the conductivity.", "The grains' walls are taken to scatter every phonon. The conductivity in grains includes 0.10 W/(m K) of tunnelling, which was calculated again with the walls' scattering added to the modes' widths. The values by axis within one grain include tunnelling.", "By the fitted force constants, the lowest optical mode at Γ is 53 cm⁻¹, moving the atoms mostly perpendicular to c, with 42% of its kinetic energy on Se (26% on Se2 and 16% on Se1), 33% on Ge and 24% on Zn; and the lowest mode of the waves that double the cell, at A, is 31 cm⁻¹, moving the atoms mostly perpendicular to c, with 46% of its kinetic energy on Ge, 44% on Se (33% on Se1 and 11% on Se2) and 11% on Zn. Under 40 cm⁻¹ the fit can be off by tens of cm⁻¹, and can hide a weak instability. A mode can be low because its atoms are heavy, so these shares needn't show which atom is held most loosely.", "A separate calculation of its harmonic spectrum, by frozen waves, found no imaginary mode at its own wavevectors."]}, "run_times": {"this_property": ["Drawing of randomly displaced supercells: 1 s on 4 vCPUs (AMD EPYC).", "r²SCAN+rVV10 single point, 62 runs: from 7 s (32 atoms, 2×2×2 k-mesh) to 55 s (32 atoms, 36 k-points) on 16 vCPUs (Intel Xeon), summing to 17 min.", "r²SCAN+rVV10 single point, 92 runs: from 10 s (16 atoms, 2×2×2 k-mesh) to 46 s (28 atoms, 10 k-points) on 4 vCPUs (Intel Xeon), summing to 39 min.", "r²SCAN DFPT permittivity and Born charges with their ground state (4 atoms, 196 k-points, 600-point k-mesh for the density and further k-points of its own for the field's response): 63 s on 4 vCPUs (Intel Xeon).", "phono3py and FourPhonon, phonon Boltzmann transport with three-phonon scattering and randomly sampled four-phonon processes, after a fit of force constants to given forces (4 atoms, 3,971 three-phonon q-points): 9.1 min on 16 vCPUs (AMD EPYC).", "Together these used 9.6 vCPU-hours."]}}